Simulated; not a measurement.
{"material": "amorphous Ta₈₃Bi₁₇ oxide", "nominal_atomic_percent": {"Bi": 5.11, "O": 69.97, "Ta": 24.92}, "how_its_cells_were_made": "The learned potential PET-MAD-S 1.6 cooled 6 melts of about 100 atoms (starting temperature 4100 to 4500 K) at 91 to 98 K/ps, with its pressure corrected to DFT's, to 45% of their starting temperature, and then to 300 K in a few ps. VASP, in r²SCAN+rVV10 without spin, then relaxed each glass's atoms and volume at 0 K. Springs kept the hot anions from pairing. So fast a quench leaves more disorder than a real glass has, and the composition may really crystallise or unmix.", "cell": "Number 3 of 6. One cell's values scatter about the glass's.", "atoms_in_the_cell": {"Bi": 5, "O": 70, "Ta": 25}, "structure": {"method": "A learned potential's quench, last relaxed in r²SCAN+rVV10 by our DFT code.", "cubic_cell_side_angstrom": 11.148, "positions_angstrom": {"Bi": [[10.02, 10.08, 8.2], [6.25, 4.95, 8.28], [10.53, 0.18, 4.46], [6.2, 5.4, 1.47], [7.57, 8.88, 3.34]], "O": [[2.81, 4.5, 0.11], [8.81, 3.4, 8.47], [1.91, 11.1, 6.4], [6.56, 9.79, 1.72], [6.67, 7.39, 5.63], [11.0, 0.1, 0.77], [7.23, 1.2, 7.34], [8.88, 4.68, 2.99], [8.78, 9.4, 0.5], [9.37, 6.04, 7.51], [5.51, 5.19, 10.39], [1.37, 3.5, 2.0], [6.2, 4.56, 4.09], [3.04, 9.16, 4.86], [2.46, 10.22, 10.78], [6.49, 8.5, 10.64], [4.54, 6.67, 0.94], [0.93, 5.2, 7.36], [0.85, 9.96, 3.12], [3.35, 4.51, 8.89], [10.06, 7.87, 2.48], [4.41, 6.71, 4.41], [10.88, 5.42, 1.52], [2.16, 6.88, 0.47], [8.82, 9.09, 6.71], [5.94, 10.31, 8.99], [9.32, 6.85, 4.86], [6.54, 1.22, 10.24], [1.56, 9.1, 8.49], [2.33, 2.48, 7.52], [2.21, 6.7, 9.16], [3.46, 4.84, 2.9], [9.35, 10.42, 2.97], [5.56, 3.0, 8.35], [1.49, 2.29, 5.06], [4.47, 0.72, 7.02], [9.9, 0.73, 7.18], [6.29, 7.45, 2.29], [10.95, 4.64, 4.49], [4.83, 8.93, 7.14], [0.25, 8.66, 11.15], [11.05, 1.58, 3.04], [0.23, 8.95, 5.98], [4.66, 5.18, 6.59], [3.83, 1.43, 9.58], [7.06, 2.4, 2.86], [1.87, 1.86, 10.95], [8.11, 6.07, 0.81], [8.92, 1.96, 4.89], [2.51, 0.57, 1.86], [3.64, 9.11, 2.09], [4.02, 8.22, 10.31], [5.69, 9.51, 4.29], [7.11, 7.57, 8.18], [4.85, 1.91, 1.0], [4.6, 6.61, 8.54], [7.89, 0.6, 0.98], [8.44, 10.6, 9.44], [2.5, 4.95, 5.56], [1.18, 6.43, 3.24], [0.6, 3.54, 9.33], [10.56, 3.27, 6.82], [2.84, 7.47, 6.6], [7.68, 3.56, 0.36], [9.93, 5.3, 10.08], [10.21, 2.9, 0.66], [4.98, 10.5, 0.19], [3.46, 0.47, 4.27], [7.77, 3.81, 6.03], [4.18, 2.92, 5.16]], "Ta": [[9.34, 4.7, 0.59], [1.86, 9.24, 6.57], [5.58, 8.4, 8.81], [7.2, 10.44, 10.81], [0.87, 3.9, 5.73], [3.53, 0.61, 0.21], [8.73, 2.22, 6.88], [0.46, 1.87, 1.31], [10.46, 6.24, 3.32], [2.67, 10.26, 3.2], [3.67, 6.02, 10.39], [8.37, 7.33, 6.46], [10.33, 9.58, 1.41], [5.64, 1.17, 8.44], [6.75, 2.03, 0.96], [7.89, 3.53, 4.11], [4.38, 4.75, 4.62], [2.9, 5.81, 7.38], [3.15, 1.45, 5.85], [5.17, 8.56, 1.04], [1.95, 5.23, 1.79], [4.85, 8.27, 5.33], [10.35, 4.58, 8.37], [1.9, 8.48, 10.29], [2.36, 2.92, 9.33]]}}, "density": {"method": "The volume that VASP's r²SCAN+rVV10 gave after the learned potential's quench.", "known_error": "It was 4% from the measured density (root mean square) in 45 oxide glasses and dense films.", "g_per_cm3": 8.02}, "thermal_conductivity": {"method": "Calculated by the harmonic theory of Allen and Feldman, in r²SCAN+rVV10 without spin, by our plane-wave PAW DFT code. That relaxed the cell's atoms again at its volume, to 0.003 eV/Å, and found its force constants by perturbation theory, at 500 eV and Γ. They were interpolated to 4×4×4 wavevectors, with the long-ranged forces of the Born charges. A mode's diffusivity sums its couplings to the others by the heat flux, and we gave that sum's delta function a Gaussian's standard deviation of 1.1 meV, which is four spacings of the lower half of the modes. The modes have Bose–Einstein statistics, and the structure is frozen at every temperature. Anharmonicity, the long free paths of sound waves, any electrons' heat and a film's interfaces are left out.", "known_error": "It usually reads low, and it failed its check on films. For about 55 bulk oxide glasses at room temperature, it gave a median 0.8 of the measured value, and 0.65 to 1.1 for eight in ten. About a quarter of those were measured as diffusivities, which we multiplied by our own heat capacities. For 19 oxide and nitride films the median was 0.8 too, but that range was 0.5 to 1.6, and it predicted the changes between one laboratory's films no better than assuming none. In–Zn and In–Ga–Zn oxides read 0.45 to 0.75, and no oxide of Hf or Zr could be checked. Other temperatures are nearly unchecked, and the cold values can be much lower still, as Si₃N₄'s was at 100 K.", "at_300_k_w_per_m_k": 0.665, "along_x_y_and_z_at_300_k_w_per_m_k": [0.647, 0.661, 0.687], "by_temperature_w_per_m_k": {"100 K": 0.344, "150 K": 0.463, "200 K": 0.551, "250 K": 0.616, "300 K": 0.665, "400 K": 0.729, "500 K": 0.767, "600 K": 0.79}}, "dielectric_response": {"method": "Perturbation theory in r²SCAN+rVV10 by our DFT code, on a shifted 2×2×2 mesh, with the ions' part from the harmonic modes at Γ. One soft mode can dominate that part in a cell.", "known_error": "These weren't themselves checked against measurements. In 356 oxide cells both constants were a median 2% above those of a method in VASP, whose static constant erred by about 25% against measured oxides. That one was 1.6 to 1.8 times too high for five of nine films with much La or Zr, and only 0.4 to 0.6 of the four highest measured constants, those of Nb₂O₅, SrTa₂O₆, LaLuO₃ and a bismuth borate.", "electronic_dielectric_constant": 4.62, "static_dielectric_constant": 21.9, "mean_born_charges_e": {"Bi": 4.31, "O": -2.59, "Ta": 6.38}}, "run_times": ["r²SCAN+rVV10 relaxation, perturbation theory with a field and Allen–Feldman sums in our DFT code (100 atoms): 660 s on 16 vCPUs (AMD EPYC)."]}